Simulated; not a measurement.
{"formula": "Li2YZrF8", "space_group": "I-4", "property": "band gap", "method": {"name": "HSE06, without phonons or spin–orbit coupling", "program": "dft", "known_error": "We have no test on such magnets, and in our tests on 44 magnetic insulators of 3d metals HSE06 missed the measured gap by 0.7 eV on average."}, "notes": ["The remaining notes are on the crystal's structure and ground state.", "r²SCAN can choose the wrong magnetic order, or give one to a crystal that really has none."], "caution": "The crystal's structure or ground state is in some doubt; see the notes after the results.", "values": {"band_gap_eV": 2.73, "gap_type": "direct", "valence_top_at": "Γ", "conduction_bottom_at": "Γ", "least_direct_gap_eV": 2.73, "sizes_of_the_largest_moments_within_atomic_spheres_μB": {"Zr": 0.5}}, "structure": {"cell": {"a": 5.131, "c": 10.564}, "sites": [["Li", "2a", 0, 0, 0], ["Li", "2c", 0, 0.5, 0.25], ["Y", "2b", 0, 0, 0.5], ["Zr", "2d", 0, 0.5, 0.75], ["F", "8g", 0.1552, 0.2863, 0.9156], ["F", "8g", 0.1676, 0.7763, 0.3337]], "relaxed_in": "r²SCAN", "starting_structure": "a calculated one from the Alexandria database"}, "ground_state": {"method": "r²SCAN", "program": "dft", "energy_above_hull_meV_per_atom": 44, "band_gap_eV": 1.4, "magnetic_order": "ferromagnetic", "kind_of_order_is_decided_in_this_method": false}, "notes_on_the_results": {"notes": ["Both edges belong to the majority spin.", "The remaining notes are on the crystal's structure and ground state.", "The magnetic order is undecided, since the lowest states are too close to rank with confidence."]}, "run_times": {"this_property": ["HSE06 single point (12 atoms, 4×4×4 k-mesh, spin-polarised): 18 s on 16 vCPUs (Intel Xeon)."]}}